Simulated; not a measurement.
{"material": "amorphous Ti₃₃Bi₃₁Ta₂₄La₁₂ oxide", "nominal_atomic_percent": {"Bi": 10.67, "La": 4.13, "O": 65.58, "Ta": 8.26, "Ti": 11.36}, "how_its_cells_were_made": "The learned potential PET-MAD-S 1.6 cooled 6 melts of about 98 atoms (starting temperature 4100 to 4400 K) at 89 to 98 K/ps, with its pressure corrected to DFT's, to 45% of their starting temperature, and then to 300 K in a few ps. VASP, in r²SCAN+rVV10 without spin, then relaxed each glass's atoms and volume at 0 K. Springs kept the hot anions from pairing. So fast a quench leaves more disorder than a real glass has, and the composition may really crystallise or unmix.", "cell": "Number 4 of 6. One cell's values scatter about the glass's.", "atoms_in_the_cell": {"Bi": 11, "La": 4, "O": 64, "Ta": 7, "Ti": 12}, "structure": {"method": "A learned potential's quench, last relaxed in r²SCAN+rVV10 by our DFT code.", "cubic_cell_side_angstrom": 11.043, "positions_angstrom": {"Bi": [[0.42, 2.68, 6.54], [2.72, 0.12, 6.75], [0.5, 1.62, 2.91], [1.01, 8.83, 3.32], [1.97, 5.46, 8.22], [1.45, 5.45, 4.36], [6.67, 6.06, 8.04], [3.66, 1.37, 2.12], [6.35, 2.51, 7.67], [10.96, 8.68, 7.6], [8.44, 2.12, 0.34]], "La": [[6.53, 9.58, 6.1], [7.33, 6.55, 0.74], [3.16, 6.79, 0.87], [5.76, 5.78, 4.35]], "O": [[6.62, 8.98, 1.57], [8.63, 9.41, 4.67], [7.42, 0.12, 8.05], [5.27, 3.95, 5.81], [2.97, 3.82, 3.87], [8.23, 5.65, 9.5], [1.61, 3.31, 9.4], [1.22, 5.03, 0.8], [3.82, 0.11, 0.32], [1.33, 10.86, 9.97], [7.53, 11.03, 10.84], [8.46, 8.32, 10.5], [10.84, 4.88, 7.86], [9.85, 3.88, 10.66], [7.31, 2.97, 3.51], [10.94, 4.44, 3.08], [9.4, 7.59, 6.78], [4.23, 1.62, 6.85], [3.5, 4.94, 10.42], [7.92, 7.49, 3.22], [10.0, 1.03, 10.32], [1.62, 7.19, 6.87], [9.83, 0.5, 6.64], [5.8, 1.09, 1.71], [1.32, 1.25, 7.89], [5.57, 9.95, 9.75], [7.37, 0.82, 5.32], [2.41, 3.95, 6.67], [4.09, 6.93, 7.82], [8.1, 2.48, 9.14], [6.25, 4.43, 0.46], [6.76, 8.44, 8.24], [5.19, 6.86, 2.28], [3.59, 9.06, 1.98], [9.78, 2.26, 4.54], [1.09, 8.45, 0.71], [9.44, 10.0, 8.84], [5.52, 1.91, 9.94], [6.1, 10.22, 3.68], [3.78, 3.0, 0.82], [2.24, 9.08, 5.19], [3.25, 8.62, 10.18], [3.58, 6.14, 5.24], [9.89, 2.57, 1.93], [11.02, 7.66, 9.41], [7.05, 7.11, 5.74], [1.57, 10.88, 1.82], [8.04, 4.21, 7.27], [10.32, 2.41, 8.36], [4.35, 9.27, 7.14], [8.29, 0.36, 2.89], [1.21, 2.11, 0.49], [10.8, 10.93, 3.97], [2.13, 1.56, 5.24], [2.03, 6.82, 2.94], [5.53, 7.05, 10.11], [5.52, 4.2, 8.72], [9.99, 6.5, 0.77], [9.63, 9.15, 1.67], [8.81, 5.27, 4.68], [4.85, 8.22, 4.67], [4.82, 1.77, 4.18], [10.7, 7.4, 4.33], [8.61, 4.76, 1.98]], "Ta": [[8.11, 9.45, 2.68], [3.69, 3.0, 5.46], [8.91, 7.18, 4.95], [6.57, 1.22, 3.61], [9.27, 4.21, 8.72], [3.4, 7.82, 6.1], [2.23, 9.99, 0.27]], "Ti": [[5.69, 0.36, 10.86], [9.12, 0.74, 8.41], [7.61, 9.61, 9.47], [9.3, 0.45, 4.89], [2.15, 3.67, 0.04], [4.74, 8.3, 9.08], [10.39, 4.71, 1.23], [10.29, 8.08, 0.01], [5.04, 3.78, 10.49], [0.64, 1.62, 9.75], [9.03, 3.82, 3.53], [5.11, 8.69, 2.83]]}}, "density": {"method": "The volume that VASP's r²SCAN+rVV10 gave after the learned potential's quench.", "known_error": "It was 4% from the measured density (root mean square) in 45 oxide glasses and dense films.", "g_per_cm3": 7.05}, "thermal_conductivity": {"method": "Calculated by the harmonic theory of Allen and Feldman, in r²SCAN+rVV10 without spin, by our plane-wave PAW DFT code. That relaxed the cell's atoms again at its volume, to 0.003 eV/Å, and found its force constants by perturbation theory, at 500 eV and Γ. They were interpolated to 4×4×4 wavevectors, with the long-ranged forces of the Born charges. A mode's diffusivity sums its couplings to the others by the heat flux, and we gave that sum's delta function a Gaussian's standard deviation of 1 meV, which is four spacings of the lower half of the modes. The modes have Bose–Einstein statistics, and the structure is frozen at every temperature. Anharmonicity, the long free paths of sound waves, any electrons' heat and a film's interfaces are left out.", "known_error": "It usually reads low, and it failed its check on films. For about 55 bulk oxide glasses at room temperature, it gave a median 0.8 of the measured value, and 0.65 to 1.1 for eight in ten. About a quarter of those were measured as diffusivities, which we multiplied by our own heat capacities. For 19 oxide and nitride films the median was 0.8 too, but that range was 0.5 to 1.6, and it predicted the changes between one laboratory's films no better than assuming none. In–Zn and In–Ga–Zn oxides read 0.45 to 0.75, and no oxide of Hf or Zr could be checked. Other temperatures are nearly unchecked, and the cold values can be much lower still, as Si₃N₄'s was at 100 K.", "at_300_k_w_per_m_k": 0.741, "along_x_y_and_z_at_300_k_w_per_m_k": [0.784, 0.758, 0.681], "by_temperature_w_per_m_k": {"100 K": 0.354, "150 K": 0.501, "200 K": 0.609, "250 K": 0.686, "300 K": 0.741, "400 K": 0.808, "500 K": 0.846, "600 K": 0.868}}, "dielectric_response": {"method": "Perturbation theory in r²SCAN+rVV10 by our DFT code, on a shifted 2×2×2 mesh, with the ions' part from the harmonic modes at Γ. One soft mode can dominate that part in a cell.", "known_error": "These weren't themselves checked against measurements. In 356 oxide cells both constants were a median 2% above those of a method in VASP, whose static constant erred by about 25% against measured oxides. That one was 1.6 to 1.8 times too high for five of nine films with much La or Zr, and only 0.4 to 0.6 of the four highest measured constants, those of Nb₂O₅, SrTa₂O₆, LaLuO₃ and a bismuth borate.", "electronic_dielectric_constant": 5.25, "static_dielectric_constant": 39.0, "mean_born_charges_e": {"Bi": 4.48, "La": 4.48, "O": -2.68, "Ta": 6.34, "Ti": 5.0}}, "run_times": ["r²SCAN+rVV10 relaxation, perturbation theory with a field and Allen–Feldman sums in our DFT code (98 atoms): 611 s on 16 vCPUs (AMD EPYC)."]}